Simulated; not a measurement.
{"formula": "GaSe", "space_group": "R-3m", "property": "spin–orbit splittings at the band edges", "method": {"name": "r²SCAN with spin–orbit coupling", "program": "dft", "known_error": "In our tests on 11 semiconductors with no atom heavier than tellurium, r²SCAN's split-off energies were typically 5% under the measured ones (in Carrier and Wei, arXiv:cond-mat/0403409), while its gaps are usually too narrow, and its spin splittings have had only one test against measurement (Sakano et al., arXiv:1205.3005)."}, "notes": ["The bands, and so the gap, were made self-consistent with spin–orbit coupling, with no atom moved.", "The crystal has an inversion, which with time reversal keeps every level twofold, so no band's spins are split.", "Coordinates of k are in the reciprocal axes of the conventional cell.", "The remaining notes are on the crystal's structure and ground state.", "The gap in r²SCAN+rVV10 is typically 20 to 30% too narrow, by our tests."], "structure": {"cell": {"a": 3.765, "c": 24.049}, "sites": [["Ga", "6c", 0, 0, 0.0504], ["Se", "6c", 0, 0, 0.235]], "relaxed_in": "r²SCAN+rVV10", "starting_structure": "a calculated one from the Alexandria database"}, "values": {"r²SCAN_gap_without_the_coupling_eV": 1.32, "r²SCAN_gap_with_the_coupling_eV": 1.3, "valence_top_at": "zone-boundary point k = (0, 0, 1.5)", "conduction_bottom_at": "zone-boundary point k = (0, 0, 1.5)", "valence_spin_splitting_meV": 0, "valence_spin_splitting_coefficient_α_eV_Å": 0, "conduction_spin_splitting_meV": 0, "conduction_spin_splitting_coefficient_α_eV_Å": 0}, "measured": ["Measured on GaSe (layered): band gap 2.05 eV.", "Measured on GaSe (ε, P-6m2): band gap 1.97 eV (single crystal, 300 K, indirect, extrapolated to zero pressure from high-pressure data, optical absorption)."], "ground_state": {"method": "r²SCAN+rVV10", "program": "dft", "energy_above_hull_meV_per_atom": 0, "magnetic_order": "none"}, "notes_on_the_results": {"notes": ["Without the coupling, neither edge is a threefold level that lies clear of the other bands, so no split-off energy is given."]}, "run_times": {"this_property": ["r²SCAN single point, 2 runs (4 atoms): 4 s (100 k-points) and 6 s (400 k-points) on 4 vCPUs (AMD EPYC).", "r²SCAN single point with band energies, 2 runs (4 atoms, 100 k-points): 6 s (bands at 80 k-points) and 6 s (bands at 7 k-points) on 4 vCPUs (AMD EPYC).", "r²SCAN+SOC single point with band energies (4 atoms, 100 k-points, with a search for the band edges over many further k-points): 6 s on 16 vCPUs (AMD EPYC).", "Together these used 3.1 vCPU-minutes."]}}